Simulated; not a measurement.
{"formula": "LuPt3", "space_group": "Pm-3m", "property": "relaxed structure and ground state", "method": {"name": "optB88-vdW", "program": "VASP 6.6.1", "in_general": "The crystal is relaxed with density functional theory in VASP, a plane-wave PAW code, using optB88-vdW, a nonlocal van der Waals functional, with spin. DFT starts from a learned potential's guess (PET-MAD or PET-OMat) where that lies near the starting structure, and from the starting structure too where the guess goes far. A few collinear magnetic orders are tried wherever a moment survives, and the relaxation keeps the starting symmetry unless such an order lowers it. All this is at 0 K, for perfectly ordered crystals, without zero-point energy, spin–orbit coupling or a Hubbard U. VASP gives the energies, forces and stresses, and our own optimiser moves the atoms and the cell, with the stress corrected for the finite cutoff."}, "values": {"volume_Å3_per_atom": 17.04, "density_g_per_cm3": 18.52, "formation_energy_eV_per_atom": -1.085, "band_gap_eV": 0.0, "magnetic_order": "none"}, "structure": {"cell": {"a": 4.085}, "sites": [["Lu", "1a", 0, 0, 0], ["Pt", "3c", 0, 0.5, 0.5]], "relaxed_in": "optB88-vdW", "starting_structure": "a measured one from the Crystallography Open Database", "before_relaxation": {"space_group": "Pm-3m", "cell": {"a": 4.027}, "sites": [["Lu", "1a", 0, 0, 0], ["Pt", "3c", 0, 0.5, 0.5]]}}, "measured": ["Measured at an unlisted temperature: a = 4.027 Å (Erdmann and Keller, Journal of Solid State Chemistry 7, 40, 1973; COD 1523563). The relaxed volume is 4.4% larger."], "notes_on_the_results": {"notes": ["Relaxed LuPt₃: space group Pm-3m, 4 atoms in the primitive cell, 17.04 Å³ per atom, 18.52 g/cm³", "Neighbours: Lu has 12 Pt at 2.89 Å [cuboctahedron]. Pt has 4 Lu at 2.89 Å and 8 Pt at 2.89 Å [cuboctahedron].", "Formation energy: −1.085 eV per atom, from hcp Lu (space group P6_3/mmc) and fcc Pt (space group Fm-3m).", "Magnetism: no moments. No lower state came from starting with parallel spins.", "Band gap (optB88-vdW): none, so it is a metal. The density of states at the Fermi level, averaged over about 0.1 eV, is 0.79 per eV per atom."]}, "run_times": {"this_calculation": ["VASP, optB88-vdW single point, 3 runs (4 atoms, light settings): from 20 s (500 k-points) to 28 s (500 k-points, spin-polarised) on 16 vCPUs, summing to 69 s.", "The learned potential PET-OMat, finite-difference Hessian to precondition DFT's relaxation, 2 runs (4 atoms): 10 to 12 s each on 4 vCPUs (AMD EPYC).", "VASP, optB88-vdW relaxation, 2 runs (4 atoms, 3 steps): 46 s (250 k-points) and 1.9 min (1,458 k-points) on 16 vCPUs.", "VASP, optB88-vdW single point with band energies (4 atoms, 686 k-points, bands at 78 k-points): 38 s on 16 vCPUs (AMD EPYC).", "Together these used 73 vCPU-minutes."]}}